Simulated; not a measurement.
{"material": "amorphous SiO₂/largely crystalline HfO₂ with an oxide layer of 50% Gd and 50% Sc, at 3.6×10¹⁴ cations/cm²", "family": "thinner and thicker dipole layers between amorphous silica and largely crystalline hafnia", "design": {"dopant": "Gd", "codopant": "Sc", "share": 50, "cations": 4}, "added_cations_1e14_per_cm2": {"Gd": 1.81, "Sc": 1.81}, "method": "Learned potentials made this structure. NEP89 quenched the two films, and PET-MAD relaxed them, and then, with every mass set to 25 u, melted the middle of the stack at 5000 K, held it at 3200 K for 4.5 ps, cooled it to 1400 K in 9 ps and then to 100 K, and relaxed it. r²SCAN in VASP at 420 eV (PAW, Γ point, dipole correction) then relaxed it for up to 12 steps, towards 0.12 eV/Å. Atoms tagged 0 stayed where the potentials put them, and those tagged 2 moved as one body. A threshold shift is the vacuum step of a blank, which is the same stack with a layer of HfO₂, less this stack's. The learned potential is poor for open 4f shells, so it melted Y in place of Gd, and only the DFT relaxation tells the two apart. There Gd is trivalent, with its 4f electrons held in the core, so their levels are left out of the gap. Our DFT code has no PAW file of Eu, Gd or Yb with 4f in the core, so VASP calculated these cells. The undoped ones are our DFT code's. The blank's layer has as many cations as this one. What HSE06 adds to the blank is taken from a blank with eight. No cell was tested for whether bonds still join the silica to the hafnia.", "check_against_measurements": "At this dose the method failed its check. With La, Al and Y, mean shifts from the blank were 0.165 V off, where predicting no shift gives 0.166, though the three came out in the measured order. From the stack with no layer, which wasn't the check's zero, they were 0.05 V off. The measured values were interpolated or scaled from other doses, and the other elements and quantities are unchecked at this one. Measured with Gd alone, in other stacks: about −0.35 V from a cap of unknown dose, though +0.11 V without the gate's silicon overlayer (Caraveo-Frescas et al., Applied Physics Letters, 2012). Measured with Sc alone, in other stacks: −0.05 V for a whole film of its oxide, with fixed charge taken out (Adachi et al., ECS Transactions 11(4), 157, 2007).", "limits": "There is no silicon channel, gate metal or fixed charge, and the layer was put at the interface by hand. The potentials have no explicit long-range electrostatics. PET-MAD's energies favour large dipoles more than r²SCAN's do, so it probably exaggerates differences between layers. The slab's free faces can set its gap. The melt's height is fixed by an assumed volume for each oxide, which the added thickness mostly repeats.", "note": "This is one small glass. Its step scatters from glass to glass by 0.6 to 1.2 V, depending on the layer, so only the mean of many is a prediction. A state's shares are of its weight inside VASP's PAW spheres, and another division would give other shares.", "zero_of_the_shifts": "The blank only adds HfO₂ to HfO₂, which should shift nothing, yet its vacuum step lies 0.21 ± 0.05 V from that of the stack with no layer, for an unknown cause. So the zero of these shifts is unsure by about that much, and those from the blank were mostly more negative than the measured ones. This layer's mean shift is negative from the blank and positive from the stack with no layer, so the calculation doesn't show which way it moves a threshold.", "threshold_shift_of_all_cells_V": {"mean": -0.132, "standard_error": 0.083, "cells": 128, "mean_from_the_stack_with_no_layer": 0.081}, "r2SCAN": {"vacuum_step_hafnia_less_silica_eV": -1.013, "slab_gap_eV": 4.221, "highest_filled_state_shares": {"Si": 0.0, "O": 0.94, "Hf": 0.06, "Sc": 0.0, "Gd": 0.0}, "lowest_empty_state_shares": {"Si": 0.0, "O": 0.12, "Hf": 0.64, "Sc": 0.23, "Gd": 0.01}, "threshold_shift_V": -0.308, "largest_force_left_eV_per_angstrom": 0.437, "dopants": {"Gd": {"effective_coordination_number": 5.24, "oxygen_bond_angstrom": 2.276, "share_of_its_oxygens_on_Si": 0.45, "share_of_its_oxygens_on_Hf": 0.73}, "Sc": {"effective_coordination_number": 5.75, "oxygen_bond_angstrom": 2.138, "share_of_its_oxygens_on_Si": 0.5, "share_of_its_oxygens_on_Hf": 0.8}}, "Si_O_Si_bridges": 39, "oxygens_on_one_Si": 18, "O_O_bonds": 0}, "structure_from_the_learned_potentials": {"cell_angstrom": [10.5, 10.5, 28.0], "elements": "Si Si O O O O Si Si O Si Si Si O O Si O O O O O Si Si Si O Si Si O O Si Si O Si O O O O O Si Si O O O O O O O O O O O Si O Si O O O Si O O O Si O O O O O O O O Si Si O O O O O Hf Hf Hf O O O Hf O O O O O Hf O Hf O Hf O O O O Hf O O Hf O Hf Hf Hf O O Hf Hf O Hf O O O O O Hf O O O O O Hf Hf Hf O Hf O Hf O O O O O O Hf O O O O O Hf O Hf Sc O O O O Gd Gd O Sc O", "tags": "1110111010001000001010101001111100010000111001100100101001011110011001011121111112121222212121211222122211121122221211122121211222111122222211211111111111", "positions_angstrom": [[0.735, 0.906, 14.585], [8.149, 0.999, 9.318], [1.93, 5.718, 9.699], [2.651, 1.291, 7.368], [1.663, 8.081, 13.553], [9.384, 6.943, 12.112], [2.681, 9.343, 13.169], [8.625, 1.405, 6.258], [7.687, 4.262, 11.658], [2.862, 2.906, 7.298], [1.826, 6.92, 8.651], [10.411, 3.842, 6.208], [2.028, 0.166, 13.94], [6.499, 3.457, 7.531], [7.624, 4.631, 7.576], [4.256, 3.054, 6.377], [7.015, 5.874, 6.752], [8.949, 10.359, 5.836], [3.926, 9.095, 14.208], [7.37, 8.236, 5.71], [0.242, 0.407, 10.929], [3.783, 0.12, 7.405], [2.76, 4.41, 10.142], [3.461, 9.398, 6.374], [7.906, 7.71, 11.821], [7.291, 8.768, 8.916], [8.755, 1.414, 7.901], [7.622, 1.177, 16.61], [6.314, 0.851, 15.676], [8.187, 3.787, 10.234], [6.054, 2.001, 14.609], [3.882, 5.117, 12.889], [2.096, 7.242, 5.505], [6.136, 8.044, 8.026], [7.091, 1.838, 5.772], [4.801, 3.928, 13.491], [9.135, 4.276, 7.121], [0.604, 6.722, 5.992], [6.324, 7.329, 6.562], [3.176, 3.6, 8.756], [0.2, 1.704, 11.895], [7.02, 6.725, 12.776], [2.351, 5.124, 13.497], [7.843, 4.937, 9.139], [9.776, 2.42, 5.626], [7.47, 7.925, 10.293], [1.743, 8.312, 9.508], [1.421, 3.504, 6.791], [3.222, 7.095, 7.828], [9.809, 3.598, 10.267], [3.409, 7.758, 6.35], [8.639, 8.682, 7.957], [5.863, 3.64, 14.685], [4.869, 7.239, 5.841], [3.108, 9.464, 11.579], [10.0, 7.893, 5.727], [8.78, 8.806, 6.308], [1.559, 0.401, 9.974], [7.026, 10.352, 9.164], [7.52, 2.325, 9.977], [0.287, 3.278, 11.521], [8.143, 9.058, 12.647], [1.799, 3.475, 11.031], [5.224, 0.85, 7.181], [3.758, 9.966, 8.866], [5.371, 4.101, 16.132], [3.879, 4.92, 11.243], [0.204, 5.249, 5.372], [0.657, 6.54, 7.609], [2.586, 9.632, 9.991], [5.748, 2.313, 6.659], [9.354, 0.347, 10.145], [0.642, 3.959, 16.878], [9.273, 10.043, 17.825], [7.886, 2.459, 22.623], [0.331, 0.586, 16.17], [8.828, 6.383, 16.434], [2.494, 4.522, 17.902], [4.984, 7.663, 18.352], [4.58, 7.869, 16.325], [9.286, 2.083, 18.559], [2.636, 5.964, 22.617], [1.356, 7.63, 18.228], [10.328, 2.462, 22.566], [10.317, 4.158, 12.808], [7.888, 5.958, 22.618], [2.63, 9.463, 22.62], [10.282, 7.714, 20.609], [9.033, 7.711, 22.196], [2.45, 5.341, 16.031], [6.446, 9.459, 21.096], [9.378, 8.252, 15.162], [9.034, 0.708, 22.198], [1.045, 5.6, 18.946], [7.559, 4.205, 20.806], [3.955, 9.433, 18.42], [8.395, 4.765, 17.645], [3.78, 0.71, 22.196], [5.032, 0.709, 20.611], [7.561, 0.706, 20.81], [8.496, 5.186, 13.143], [5.033, 7.708, 20.609], [3.78, 7.712, 22.193], [3.782, 4.211, 22.198], [0.597, 0.78, 18.227], [2.538, 0.803, 17.531], [7.315, 4.335, 14.444], [1.196, 5.964, 21.09], [10.087, 8.562, 13.24], [6.553, 9.584, 18.954], [6.446, 5.958, 21.095], [7.56, 7.71, 20.808], [5.032, 4.209, 20.613], [10.284, 0.71, 20.61], [1.144, 9.478, 18.996], [10.329, 5.963, 22.563], [0.979, 4.388, 14.787], [1.97, 8.248, 16.438], [1.218, 2.633, 18.996], [2.31, 7.714, 20.802], [2.311, 0.713, 20.804], [3.351, 6.421, 18.357], [6.445, 2.456, 21.096], [7.779, 0.643, 18.615], [1.194, 9.463, 21.091], [10.064, 7.277, 17.614], [4.285, 1.087, 18.542], [10.324, 9.463, 22.565], [1.197, 2.462, 21.093], [2.635, 2.463, 22.622], [6.904, 9.949, 15.082], [7.091, 7.095, 16.124], [9.88, 0.121, 14.061], [6.327, 2.121, 18.93], [5.071, 9.459, 22.563], [9.033, 4.207, 22.193], [5.077, 2.459, 22.57], [5.079, 5.963, 22.569], [7.882, 9.459, 22.628], [2.311, 4.212, 20.806], [6.201, 6.153, 18.949], [9.995, 3.935, 18.526], [10.283, 4.208, 20.608], [8.941, 10.048, 15.838], [2.949, 7.015, 14.978], [3.899, 3.116, 18.285], [0.399, 9.584, 11.799], [4.403, 6.511, 13.589], [9.815, 5.571, 14.841], [6.1, 4.19, 18.097], [5.998, 7.924, 14.48], [5.039, 0.634, 16.662], [3.419, 9.649, 16.419], [0.994, 2.462, 14.517]]}, "structure_after_r2SCAN": {"cell_angstrom": [10.5, 10.5, 28.0], "elements": "Si Si O O O O Si Si O Si Si Si O O Si O O O O O Si Si Si O Si Si O O Si Si O Si O O O O O Si Si O O O O O O O O O O O Si O Si O O O Si O O O Si O O O O O O O O Si Si O O O O O Hf Hf Hf O O O Hf O O O O O Hf O Hf O Hf O O O O Hf O O Hf O Hf Hf Hf O O Hf Hf O Hf O O O O O Hf O O O O O Hf Hf Hf O Hf O Hf O O O O O O Hf O O O O O Hf O Hf Sc O O O O Gd Gd O Sc O", "tags": "1110111010001000001010101001111100010000111001100100101001011110011001011121111112121222212121211222122211121122221211122121211222111122222211211111111111", "positions_angstrom": [[0.82, 0.932, 14.478], [8.142, 1.002, 9.318], [1.912, 5.717, 9.695], [2.651, 1.291, 7.368], [1.749, 8.104, 13.445], [9.475, 6.932, 12.032], [2.772, 9.363, 13.082], [8.625, 1.405, 6.258], [7.765, 4.258, 11.676], [2.862, 2.906, 7.298], [1.826, 6.92, 8.651], [10.411, 3.842, 6.208], [2.131, 0.154, 13.919], [6.499, 3.457, 7.531], [7.624, 4.631, 7.576], [4.256, 3.054, 6.377], [7.015, 5.874, 6.752], [8.949, 10.359, 5.836], [4.056, 9.134, 14.06], [7.37, 8.236, 5.71], [0.248, 0.405, 10.875], [3.783, 0.12, 7.405], [2.767, 4.419, 10.115], [3.461, 9.398, 6.374], [8.004, 7.728, 11.762], [7.291, 8.768, 8.916], [8.755, 1.414, 7.901], [7.698, 1.156, 16.468], [6.39, 0.912, 15.502], [8.205, 3.783, 10.228], [6.215, 2.132, 14.491], [3.933, 5.152, 12.775], [2.096, 7.242, 5.505], [6.136, 8.044, 8.026], [7.091, 1.838, 5.772], [4.857, 3.957, 13.36], [9.135, 4.276, 7.121], [0.604, 6.722, 5.992], [6.324, 7.329, 6.562], [3.176, 3.6, 8.756], [0.225, 1.691, 11.857], [7.136, 6.757, 12.742], [2.407, 5.137, 13.39], [7.843, 4.937, 9.139], [9.776, 2.42, 5.626], [7.484, 7.899, 10.261], [1.728, 8.322, 9.479], [1.421, 3.504, 6.791], [3.222, 7.095, 7.828], [9.829, 3.575, 10.23], [3.409, 7.758, 6.35], [8.639, 8.682, 7.957], [5.894, 3.749, 14.584], [4.869, 7.239, 5.841], [3.144, 9.512, 11.499], [10.0, 7.893, 5.727], [8.78, 8.806, 6.308], [1.541, 0.416, 9.892], [7.026, 10.352, 9.164], [7.518, 2.33, 9.974], [0.314, 3.265, 11.485], [8.284, 9.092, 12.532], [1.829, 3.477, 11.02], [5.224, 0.85, 7.181], [3.758, 9.966, 8.866], [5.305, 4.175, 16.01], [3.927, 4.942, 11.142], [0.204, 5.249, 5.372], [0.657, 6.54, 7.609], [2.567, 9.646, 9.947], [5.748, 2.313, 6.659], [9.343, 0.339, 10.133], [0.779, 3.884, 16.717], [9.346, 10.014, 17.645], [7.943, 2.398, 22.417], [0.353, 0.647, 16.046], [8.868, 6.519, 16.412], [2.66, 4.541, 17.73], [5.326, 7.675, 18.017], [4.621, 7.799, 16.088], [9.33, 2.074, 18.383], [2.693, 5.902, 22.411], [1.582, 7.582, 18.06], [10.384, 2.4, 22.36], [10.347, 4.16, 12.767], [7.945, 5.896, 22.412], [2.686, 9.401, 22.414], [10.338, 7.653, 20.403], [9.089, 7.649, 21.99], [2.476, 5.354, 15.88], [6.502, 9.397, 20.89], [9.272, 8.241, 15.024], [9.09, 0.646, 21.992], [1.176, 5.546, 18.756], [7.615, 4.144, 20.6], [4.127, 9.369, 18.147], [8.529, 4.8, 17.48], [3.836, 0.649, 21.99], [5.088, 0.648, 20.405], [7.618, 0.645, 20.604], [8.58, 5.236, 13.115], [5.089, 7.647, 20.403], [3.836, 7.65, 21.987], [3.839, 4.15, 21.991], [0.688, 0.722, 18.073], [2.606, 0.736, 17.367], [7.309, 4.556, 14.442], [1.253, 5.902, 20.884], [10.187, 8.541, 13.157], [6.661, 9.509, 18.744], [6.503, 5.896, 20.889], [7.616, 7.649, 20.602], [5.088, 4.148, 20.407], [10.34, 0.649, 20.404], [1.244, 9.418, 18.806], [10.385, 5.901, 22.357], [1.019, 4.401, 14.696], [2.042, 8.269, 16.265], [1.268, 2.55, 18.829], [2.366, 7.653, 20.596], [2.368, 0.652, 20.598], [3.512, 6.402, 18.119], [6.502, 2.395, 20.89], [7.888, 0.605, 18.469], [1.25, 9.402, 20.884], [10.246, 7.25, 17.457], [4.355, 1.034, 18.366], [10.38, 9.402, 22.359], [1.253, 2.401, 20.886], [2.691, 2.401, 22.416], [6.954, 10.022, 14.869], [7.08, 7.361, 16.443], [9.996, 0.08, 13.95], [6.387, 2.029, 18.754], [5.127, 9.397, 22.357], [9.09, 4.146, 21.987], [5.133, 2.397, 22.364], [5.135, 5.901, 22.363], [7.938, 9.398, 22.422], [2.367, 4.151, 20.6], [6.296, 6.076, 18.81], [10.114, 3.899, 18.325], [10.339, 4.147, 20.401], [8.986, 10.085, 15.686], [3.036, 6.998, 14.855], [3.962, 3.035, 18.129], [0.457, 9.569, 11.717], [4.481, 6.546, 13.428], [9.856, 5.61, 14.811], [6.199, 4.133, 17.945], [6.098, 7.955, 14.417], [5.097, 0.699, 16.452], [3.499, 9.672, 16.198], [1.097, 2.48, 14.358]]}, "run_times": ["melt and quench of 2 cells with the learned potential PET-MAD, 64 runs (154 atoms): 2,725 to 5,747 s each on 4 vCPUs (AMD EPYC, Intel Xeon).", "r²SCAN relaxation in VASP, 128 runs (154 atoms): 889 to 4,118 s each on 16 vCPUs (AMD EPYC, Intel Xeon).", "HSE06 single point in VASP, 4 runs (154 atoms): 1,072 to 1,148 s each on 16 vCPUs (AMD EPYC, Intel Xeon)."]}